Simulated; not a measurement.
{"series": "Reduction of M(VI) with only water's ligands, at a net charge of 0, to M(IV), with no proton", "what_changes": "the element M", "about": "These values are gathered from the members' own records, and the series may have further members that aren't given here. A pair of members is compared in the methods that have both. The methods disagree on it if two put it in opposite orders, each by more than any stated margin, and it's otherwise too close to tell if one is within that margin. Signs are counted likewise. A percentage is null where the mean size is within the margin. Agreement between methods doesn't show that they're right.", "quantities": [{"quantity": "standard potential against the hydrogen electrode, in V, with 12 outer waters", "methods_and_checks": ["Single points in def2-TZVPD and SMD water, with any CCSD(T) in a local approximation (DLPNO) and near its basis limit, on B3LYP-D4's structures and vibrations of the lowest forms that a learned potential proposed, at 25 °C. Any CCSD(T) has ωB97M-V's outer waters. All methods share their arrangements, which scatter by about 6 kJ/mol a solute, so small differences between members may be chance. Against 76 potentials that were measured, or follow from measured constants, ωB97M-V's values with 12 outer waters were 0.20 V off on average (34% of their mean size), with a mean error of +0.12. The other methods' average misses were: PBE0-D3(BJ) 0.19, r²SCAN-D4 0.31, CCSD(T) 0.08 (on 12). Between like-charged cases that differ only in the ion or the ligand, the 104 changes were off by 35% of their measured mean size, and 96% of the 83 of 0.2 V or more had the right sign. Within one oxidation state, the 46 changes were off by 14% of their measured mean size, and 100% of the 35 of 0.2 V or more had the right sign. The check of ωB97M-V, whose marks were 0.3 V, 50% and 85%, was passed."], "members": [{"member": "Se", "note": "[SeO₂(OH)₂] + 2 e⁻ ⇌ [SeO₃]²⁻ + H₂O. Its record lists a doubt.", "ωB97M-V": 0.73, "PBE0-D3(BJ)": 0.74, "r²SCAN-D4": 0.7, "CCSD(T)": 0.79}, {"member": "Te", "note": "[Te(OH)₆] + 2 e⁻ ⇌ [TeO₃]²⁻ + 3 H₂O.", "ωB97M-V": 0.43, "PBE0-D3(BJ)": 0.59, "r²SCAN-D4": 0.45, "CCSD(T)": 0.54}], "agreement": {"margin": 0.05, "all methods": {"on_each_member's_sign": {"agree": 2, "disagree": 0}, "on_each_pair's_order": {"agree": 1, "disagree": 0}}, "PBE0-D3(BJ) against ωB97M-V": {"on_each_member's_sign": {"agree": 2, "disagree": 0}, "on_each_pair's_order": {"agree": 1, "disagree": 0}, "mean_difference": 0.085, "mean_absolute_difference_as_percent_of_the_mean_size": 14.7, "mean_absolute_difference_in_changes_between_members_as_percent_of_their_mean_size": 50.0}, "r²SCAN-D4 against ωB97M-V": {"on_each_member's_sign": {"agree": 2, "disagree": 0}, "on_each_pair's_order": {"agree": 1, "disagree": 0}, "mean_difference": -0.005, "mean_absolute_difference_as_percent_of_the_mean_size": 4.3, "mean_absolute_difference_in_changes_between_members_as_percent_of_their_mean_size": 16.7}, "CCSD(T) against ωB97M-V": {"on_each_member's_sign": {"agree": 2, "disagree": 0}, "on_each_pair's_order": {"agree": 1, "disagree": 0}, "mean_difference": 0.085, "mean_absolute_difference_as_percent_of_the_mean_size": 14.7, "mean_absolute_difference_in_changes_between_members_as_percent_of_their_mean_size": 16.7}}}, {"quantity": "standard potential against the hydrogen electrode, in V, with no outer waters", "methods_and_checks": ["Single points in def2-TZVPD and SMD water, with any CCSD(T) in a local approximation (DLPNO) and near its basis limit, on B3LYP-D4's structures and vibrations of the lowest forms that a learned potential proposed, at 25 °C. Each species' form was chosen by ωB97M-V, allowing for outer waters, and so needn't be its lowest without them, or in another method. Against 76 potentials that were measured, or follow from measured constants, ωB97M-V's values with no outer waters were 0.47 V off on average (83% of their mean size), with a mean error of +0.43. The other methods' average misses were: PBE0-D3(BJ) 0.36, r²SCAN-D4 0.27, LC-ωPBE-D3(BJ) 0.44, CCSD(T) 0.29 (on 12). Between like-charged cases that differ only in the ion or the ligand, the 104 changes were off by 29% of their measured mean size, and 99% of the 83 of 0.2 V or more had the right sign. Within one oxidation state, the 46 changes were off by 18% of their measured mean size, and 100% of the 35 of 0.2 V or more had the right sign. The check of ωB97M-V, whose marks were 0.3 V, 50% and 85%, was missed."], "members": [{"member": "Se", "note": "[SeO₂(OH)₂] + 2 e⁻ ⇌ [SeO₃]²⁻ + H₂O. Its record lists a doubt.", "ωB97M-V": 0.7, "PBE0-D3(BJ)": 0.52, "r²SCAN-D4": 0.5, "LC-ωPBE-D3(BJ)": 0.52, "CCSD(T)": 0.66}, {"member": "Te", "note": "[Te(OH)₆] + 2 e⁻ ⇌ [TeO₃]²⁻ + 3 H₂O.", "ωB97M-V": 0.31, "PBE0-D3(BJ)": 0.17, "r²SCAN-D4": 0.07, "LC-ωPBE-D3(BJ)": 0.11, "CCSD(T)": 0.32}], "agreement": {"margin": 0.05, "all methods": {"on_each_member's_sign": {"agree": 2, "disagree": 0}, "on_each_pair's_order": {"agree": 1, "disagree": 0}}, "PBE0-D3(BJ) against ωB97M-V": {"on_each_member's_sign": {"agree": 2, "disagree": 0}, "on_each_pair's_order": {"agree": 1, "disagree": 0}, "mean_difference": -0.16, "mean_absolute_difference_as_percent_of_the_mean_size": 31.7, "mean_absolute_difference_in_changes_between_members_as_percent_of_their_mean_size": 10.3}, "r²SCAN-D4 against ωB97M-V": {"on_each_member's_sign": {"agree": 2, "disagree": 0}, "on_each_pair's_order": {"agree": 1, "disagree": 0}, "mean_difference": -0.22, "mean_absolute_difference_as_percent_of_the_mean_size": 43.6, "mean_absolute_difference_in_changes_between_members_as_percent_of_their_mean_size": 10.3}, "LC-ωPBE-D3(BJ) against ωB97M-V": {"on_each_member's_sign": {"agree": 2, "disagree": 0}, "on_each_pair's_order": {"agree": 1, "disagree": 0}, "mean_difference": -0.19, "mean_absolute_difference_as_percent_of_the_mean_size": 37.6, "mean_absolute_difference_in_changes_between_members_as_percent_of_their_mean_size": 5.1}, "CCSD(T) against ωB97M-V": {"on_each_member's_sign": {"agree": 2, "disagree": 0}, "on_each_pair's_order": {"agree": 1, "disagree": 0}, "mean_difference": -0.015, "mean_absolute_difference_as_percent_of_the_mean_size": 5.0, "mean_absolute_difference_in_changes_between_members_as_percent_of_their_mean_size": 12.8}}}]}